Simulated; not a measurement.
{"formula": "Ba9In3O2", "space_group": "P-3m1", "property": "electric field gradients and quadrupole couplings", "method": {"name": "r²SCAN", "program": "dft", "known_error": "In our tests on 74 crystals, none a known magnet or with a U, 83 quadrupole couplings lay typically 10% from the measured ones, but small ones can be far off, and in four salts with nearly degenerate d orbitals Fe's Mössbauer splittings were mostly 1.6 to 3 times too large."}, "notes": ["Spin–orbit coupling is left out, which can move the gradients at and beside In. In our tests it moved some heavy elements' by next to nothing, and Bi's in Bi₂Se₃ by over half.", "The gradients are those of the magnetic state, whose order, uneven filling of the orbitals or slight distortion can give a site a gradient or an asymmetry that the structure's symmetry forbids.", "The remaining notes are on the crystal's structure and ground state.", "r²SCAN can give a metal moments that are too large, or that the real one lacks, and can choose the wrong order."], "caution": "Some of these results are doubtful; see the notes after them.", "values": {"sites": null}, "structure": {"cell": {"a": 7.89, "c": 9.676}, "sites": [["Ba", "3e", 0.5, 0, 0], ["Ba", "6i", 0.1735, 0.8265, 0.3231], ["In", "1a", 0, 0, 0], ["In", "2d", "1/3", "2/3", 0.6642], ["O", "2d", "1/3", "2/3", 0.1674]], "relaxed_in": "r²SCAN", "starting_structure": "a calculated one from the Alexandria database"}, "ground_state": {"method": "r²SCAN", "program": "dft", "energy_above_hull_meV_per_atom": 33, "magnetic_order": "ferromagnetic"}, "notes_on_the_results": {"notes": ["The gradients are for atoms at rest. Vzz is the tensor's principal value of largest size, in 10²¹ V/m², and η its asymmetry. C_Q is the size of eQVzz/h, for ¹¹⁵In, which has spin 9/2 and Q = +772 mb (Stone, IAEA, INDC(NDS)-0833, 2021). A site's number counts its element's sites in the structure's order. None is given as a value, since a gradient at In didn't settle.", "The gradient at In1 didn't settle, since its Vzz of about +0.15 changes by 0.06 on a coarser mesh of k-points.", "The gradient at In2 didn't settle, since its Vzz of about −0.12 changes by 0.13 on a coarser mesh of k-points.", "Vzz at other sites: Ba1 −8.78, Ba2 −1.45, O +0.04.", "At another element's site that isn't called unsure, a coarser mesh of k-points may change the gradient by up to a quarter, or by 0.04 × 10²¹ V/m² where it is small."]}, "run_times": {"this_property": ["r²SCAN single point with electric field gradients, 2 runs (14 atoms, spin-polarised): 39 s (240 k-points) and 65 s (448 k-points) on 16 vCPUs (AMD EPYC)."]}}